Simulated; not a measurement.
{"formula": "Sr3LaV2O8", "space_group": "Amm2", "property": "relaxed structure and formation energy", "method": {"name": "r²SCAN+U (U = 1 eV on V)", "program": "dft", "known_error": "On oxides and halides with a U in our tests, it missed measured formation enthalpies by 0.03 eV per atom and volumes by 1% on average. Its competing phases and elements may have used any of our builds. Put on one zero, their energies agreed within 0.13 meV per atom in nine of ten, but about one magnetic run in fifty ended in another state."}, "notes": ["A learned potential took the relaxation's first steps, and DFT finished it. No distortion of lower symmetry was looked for, except any that an order of spins or orbitals brings, so the crystal may be unstable against one.", "The hull is built from a list of measured and predicted phases of these elements, in the same method. Most of those were relaxed by a learned potential and then loosely by DFT, which in a few left the potential's cell as it was.", "The energies of the metals with a U, and of O₂, F₂ and Cl₂, each have a shift that is fitted to measured formation enthalpies.", "A label such as Sr1 counts that element's sites, in the structure's order.", "The formation energy is relative to fcc Sr (ferromagnetic in r²SCAN, unlike the real metal; the moments lower that metal by about 8 meV per Sr atom), double hcp La, V's fitted energy and O₂'s fitted energy.", "Our list of phases has no other structure of this formula, so none was compared.", "Its gap is called direct or indirect in the zone of the magnetic cell, which is twice as large as the crystal's primitive cell and folds its bands.", "In our tests on oxides, the gap in r²SCAN with a U missed measured ones by 0.5 eV on average, and was about as often too wide as too narrow.", "r²SCAN+U can choose the wrong magnetic order, or give one to a crystal that really has none."], "caution": "Some of these results are doubtful; see the notes after them.", "values": {"formation_energy_eV_per_atom": -3.128, "energy_above_hull_meV_per_atom": 0, "band_gap_eV": 0.68, "gap_is_direct": true, "least_direct_gap_eV": 0.68, "density_g_per_cm3": 5.61, "volume_Å3_per_atom": 13.35, "magnetic_order": "antiferromagnetic", "kind_of_order_is_decided_in_this_method": false, "net_moment_μB_per_formula_unit": 0.0, "dimensions_of_bonding": 3, "is_polar": true, "nearest_neighbours_Å": {"V–O": 1.9, "La–O": 2.33, "Sr–O": 2.42}, "neighbours": {"Sr1, Sr2 and Sr3": "9 O at 2.42 to 2.75 Å", "La": "9 O (1 at 2.33 and 8 at 2.61 to 2.74 Å)", "V1": "6 O (1 at 1.90, 4 at 1.92 and 1 at 2.07 Å) [VO₆ octahedron]", "V2": "6 O (4 at 1.93, 1 at 2.07 and 1 at 2.17 Å) [VO₆ octahedron, uneven bonds]", "O1": "1 V at 1.90 Å and 5 Sr (1 at 2.53 and 4 at 2.73 Å)", "O2": "1 V at 2.07 Å, 3 Sr (1 at 2.49 and 2 at 2.73 Å) and 2 La at 2.73 Å", "O3": "1 V at 2.07 Å, 3 Sr (1 at 2.42 and 2 at 2.74 Å) and 2 La at 2.74 Å", "O4": "1 V at 2.17 Å, 1 La at 2.33 Å and 4 Sr at 2.75 Å", "O5": "2 V at 1.92 and 1.93 Å (177° apart), 1 La at 2.61 Å and 3 Sr (1 at 2.64, 1 at 2.65 and 1 at 2.66 Å)"}, "shortest_distances_of_other_pairs_Å": {"Sr–V": 3.23, "La–V": 3.27, "Sr–Sr": 3.62, "Sr–La": 3.62, "V–V": 3.85}, "lowest_mixture_of_other_formulas": [{"formula": "Sr2VO4", "space_group": "I4/mmm", "share_of_atoms": 0.5, "formation_energy_eV_per_atom": -3.001, "structure_is_from": "the Materials Project"}, {"formula": "SrLaVO4", "space_group": "C2", "share_of_atoms": 0.5, "formation_energy_eV_per_atom": -3.222, "structure_is_from": "the Materials Project"}]}, "structure": {"cell": {"a": 5.45, "b": 5.446, "c": 12.6}, "sites": [["Sr", "2a", 0, 0, 0.0011], ["Sr", "2a", 0, 0, 0.288], ["Sr", "2b", 0.5, 0, 0.5], ["La", "2b", 0.5, 0, 0.7873], ["V", "2a", 0, 0, 0.6396], ["V", "2b", 0.5, 0, 0.1441], ["O", "2a", 0, 0, 0.4891], ["O", "2a", 0, 0, 0.8035], ["O", "2b", 0.5, 0, 0.3083], ["O", "2b", 0.5, 0, 0.9719], ["O", "8f", 0.2516, 0.2475, 0.6458]], "relaxed_in": "r²SCAN+U (U = 1 eV on V)", "before_relaxation": {"source": "a guess, made by putting other elements into another crystal's structure, and relaxing or resizing it with learned potentials", "space_group": "Amm2", "cell": {"a": 5.422, "b": 5.431, "c": 12.6}, "sites": [["Sr", "2a", 0, 0, 0], ["Sr", "2a", 0, 0, 0.2899], ["Sr", "2b", 0.5, 0, 0.4981], ["La", "2b", 0.5, 0, 0.7877], ["V", "2a", 0, 0, 0.6409], ["V", "2b", 0.5, 0, 0.1432], ["O", "2a", 0, 0, 0.4837], ["O", "2a", 0, 0, 0.8061], ["O", "2b", 0.5, 0, 0.3055], ["O", "2b", 0.5, 0, 0.9726], ["O", "8f", 0.2524, 0.2473, 0.6453]]}}, "notes_on_the_results": {"notes": ["Through its 9 O, Sr1 shares faces with 5 Sr and 4 V, edges with 2 Sr and 2 La, and corners with 4 Sr, 4 La and 1 V. Through its 9 O, Sr2 shares faces with 1 Sr, 4 La and 4 V, edges with 4 Sr, and corners with 8 Sr and 1 V. Through its 9 O, Sr3 shares faces with 4 Sr, 1 La and 4 V, edges with 2 Sr and 2 La, and corners with 8 Sr and 1 V. Through its 9 O, La shares faces with 5 Sr and 4 V, edges with 4 Sr, and corners with 4 Sr, 4 La and 1 V. Through its 6 O, V1 shares faces with 6 Sr and 2 La, and corners with 2 Sr and 4 V (V–O–V 177°). Through its 6 O, V2 shares faces with 6 Sr and 2 La, and corners with 1 Sr, 1 La and 4 V (V–O–V 177°).", "The relaxed crystal is itself among the listed phases, one built by analogy with a form of Sr₃LaMn₂O₈.", "The magnetic order is undecided, since the lowest states are too close to rank with confidence.", "The gap depends on the order: in r²SCAN+U and on the same k-points, another state, with a net moment of 3.0 μB per formula unit, has a gap that is 0.17 eV narrower.", "Occupations of the d shells' natural orbitals, out of 1 for each spin, with U = 1 eV on V: V1, majority 0.96, 0.34 × 2, 0.33, 0.28 and minority 0.30, 0.27, 0.16 × 2, 0.13; V2, majority 0.90, 0.88, 0.29, 0.24, 0.23 and minority 0.25, 0.22, 0.13, 0.10 × 2.", "The electrons with a U may settle in several states, and this is the lowest that a search found in this cell."]}, "run_times": {"relaxation_and_ground_state": ["The learned potential PET-OMat, first guess at the structure, which DFT may not use (14 atoms): 16 s on 4 vCPUs (AMD EPYC).", "r²SCAN+U single point, 5 runs: from 15 s (14 atoms, 120 k-points, light settings) to 72 s (28 atoms, 18 k-points, spin-polarised, light settings) on 4 vCPUs (AMD EPYC), summing to 2.9 min.", "r²SCAN+U single point, 17 runs (spin-polarised): from 12 s (14 atoms, 120 k-points, light settings) to 2.0 min (28 atoms, 120 k-points) on 16 vCPUs (AMD EPYC), summing to 8.6 min.", "r²SCAN+U search for the lowest filling of the orbitals, 2 runs (spin-polarised, light settings): 36 s (28 atoms, 8 k-points) and 4.2 min (14 atoms, 3×3×3 k-mesh) on 4 vCPUs (AMD EPYC).", "r²SCAN+U relaxation, 6 runs (spin-polarised): from 29 s (14 atoms, 120 k-points, 7 steps) to 1.8 min (28 atoms, 60 k-points, 8 steps) on 16 vCPUs (AMD EPYC), summing to 5.8 min.", "r²SCAN+U single point with band energies, 6 runs (28 atoms, 120 k-points, spin-polarised): from 48 s (bands at 10 k-points) to 1.8 min (bands at 124 k-points) on 16 vCPUs (AMD EPYC), summing to 7.0 min.", "Together these used 6.3 vCPU-hours."]}}